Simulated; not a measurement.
{"formula": "Ba2MgGa2P4", "space_group": "C2/m", "property": "point defect", "of": {"defect": "Al on Mg's site"}, "method": {"name": "HSE06 supercell at one k-point, with the atoms held where r²SCAN left them after a search in PBEsol, and corrected for its size", "program": "VASP 6.6.1, with our DFT code for the band gap and the permittivities, and pydefect 0.10.1 for the correction"}, "notes": ["Charges from +1 to −1 were calculated, in a supercell of 54 atoms whose images lie 10.6 Å apart. There, at one mean-value k-point, away from Γ, VASP relaxed eleven defect structures with PBEsol, and then, with r²SCAN, the best at each charge that the defect held. A relaxation stops, often at its first step in the second functional, once it is predicted to gain under 4 meV more in the first or 8 meV in the second, and that gain is counted. One that runs out of steps may have up to 50 meV left. The size correction (after Kumagai and Oba) uses a static permittivity of 18 to 36 by axis.", "Only the nearest neighbours are listed, so longer bonds may be left out.", "A shallow level's depth isn't the hybrid's own, since the model takes its mass and permittivity from the study in r²SCAN."], "caution": "Some of these results are doubtful; see the notes after them.", "structure": {"cell": {"a": 15.57, "b": 3.944, "c": 7.37, "beta": 108.85}, "sites": [["Ba", "4i", 0.1223, 0, 0.5443], ["Mg", "2a", 0, 0, 0], ["Ga", "4i", 0.3335, 0, 0.0152], ["P", "4i", 0.214, 0, 0.1839], ["P", "4i", 0.4794, 0, 0.2307]], "relaxed_in": "r²SCAN", "starting_structure": "a calculated one from the Alexandria database"}, "values": {"host_band_gap_eV": 0.91, "stable_charges": [1, 0], "transition_levels": [{"charges": "+1/0", "above_valence_band_eV": 0.9, "below_conduction_band_eV": 0.01, "kind": "shallow donor"}]}, "ground_state": {"method": "r²SCAN", "program": "our DFT code", "energy_above_hull_meV_per_atom": 72, "magnetic_order": "none"}, "notes_on_the_results": {"notes": ["VASP then ran HSE06 on two of the defect's structures and on the perfect cell, with the atoms held. Those are the states that were stable in r²SCAN or might become so, and the hybrid hasn't tested any other charge. The valence-band top is the perfect cell's highest level, moved by r²SCAN's step from its k-point to the true top, and the gap of 0.9 eV is HSE06's by our DFT code.", "As the Fermi level rises through the gap, the defect's charge goes from +1 to 0. (+1/0) is shallow: no deeper state of its electron was found, and a hydrogen-like model with a calculated band mass of 0.45 free-electron masses binds it by roughly 0.011 eV. No negative state was found to be stable in the gap.", "Counting from the valence-band top, the study from r²SCAN's energies, in the same gap, has (+1/0) shallow, about 0.011 eV from the conduction-band bottom by a hydrogen-like model.", "At a charge of +1, it has 5 P at 2.53 to 2.66 Å, where Mg had 6 P at 2.69 to 3.17 Å (of which 1 P is now 3.56 Å away), and lies 0.3 Å off the site.", "At a charge of −1 the extra electrons spread widely from each of the search's usual starting structures that settled in PBEsol, whose conduction band lies too low. So four distorted starting structures were relaxed again at a k-point where that band lies 0.29 eV higher. None gave a settled structure with those electrons localised in the gap. A DX centre isn't ruled out.", "The remaining notes are on the crystal's structure and ground state.", "At its size, the gap in r²SCAN is typically 20 to 40% too narrow, by our tests, and can be under half the real one."], "on_the_method": {"known_error": "Twenty donors' levels were 0.13 eV from measured ones on average, but the eight deeper than 0.1 eV were 0.3 off and the worst 1.2."}}, "run_times": {"this_property": ["Our DFT code, r²SCAN single point (9 atoms, 48 k-points): 11 s on 4 vCPUs (AMD EPYC).", "Our DFT code, HSE06 single point with band energies (9 atoms, 80 k-points, bands at 5 k-points): 2.4 min on 16 vCPUs (AMD EPYC).", "Our DFT code, r²SCAN single point with band energies (9 atoms, 96 k-points, bands at 4 k-points): 13 s on 4 vCPUs (AMD EPYC).", "Our DFT code, r²SCAN DFPT Γ-point phonons, permittivity and Born charges with their ground state (9 atoms, 135 k-points, 450-point k-mesh for the density and further k-points of its own for the field's response): 72 s on 16 vCPUs (AMD EPYC).", "pydefect, finite-size charge corrections, 10 runs: 2 to 3 s each on 4 vCPUs (AMD EPYC), summing to 23 s.", "Its runs, timed or not, include those on the perfect crystal, and the semilocal search for the defect's structures."]}}